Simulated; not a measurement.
{"formula": "MgCd7Te8", "space_group": "F-43m", "property": "point defect", "of": {"defect": "Mg vacancy"}, "method": {"name": "HSE06 supercell at one k-point, with the atoms held where r²SCAN+rVV10 left them after a search in PBEsol, and corrected for its size", "program": "VASP 6.6.1, with our DFT code for the band gap and the permittivities, and pydefect 0.10.1 for the correction", "known_error": "This sort of defect wasn't checked systematically, but donors' levels deeper than 0.1 eV were 0.3 eV from measured ones on average, and anion vacancies' 0.5 eV; it binds localised holes less deeply than our study in r²SCAN, by up to 2 eV in the widest gaps."}, "notes": ["Charges from +4 to −2 were calculated, in a supercell of 64 atoms whose images lie 13.0 Å apart. There, at one mean-value k-point, away from Γ, VASP relaxed 23 defect structures with PBEsol, and then, with r²SCAN+rVV10, the best at each charge that the defect held. A relaxation stops, often at its first step in the second functional, once it is predicted to gain under 4 meV more in the first or 8 meV in the second, and that gain is counted. One that runs out of steps may have up to 50 meV left. The size correction (after Kumagai and Oba) uses a static permittivity of 9.9.", "Only the nearest neighbours are listed, so longer bonds may be left out.", "The remaining notes are on the crystal's structure and ground state.", "The gap in r²SCAN+rVV10 is typically 20 to 30% too narrow, by our tests.", "With spin–orbit coupling a gap in r²SCAN+rVV10 is usually too narrow, so it needn't be nearer the real one than the gap without."], "caution": "Some of these results are doubtful; see the notes after them.", "values": {"host_band_gap_eV": 1.76, "stable_charges": [0, -2], "further_charges_may_be_stable": true, "transition_levels": [{"charges": "0/-2", "above_valence_band_eV": 0.57, "below_conduction_band_eV": 1.19}]}, "structure": {"cell": {"a": 13.013}, "sites": [["Mg", "4a", 0, 0, 0], ["Cd", "4b", 0.5, 0.5, 0.5], ["Cd", "24g", 0.0007, 0.25, 0.25], ["Te", "16e", 0.1236, 0.1236, 0.1236], ["Te", "16e", 0.625, 0.625, 0.625]], "relaxed_in": "r²SCAN+rVV10", "starting_structure": "an ordered model of a disordered alloy, made by putting other elements into a structure from the Materials Project or the Crystallography Open Database and relaxing it with the learned potential PET-OMat"}, "ground_state": {"method": "r²SCAN+rVV10", "program": "our DFT code", "energy_above_hull_meV_per_atom": 1, "magnetic_order": "none"}, "notes_on_the_results": {"notes": ["VASP then ran HSE06 on four of the defect's structures and on the perfect cell, with the atoms held. Those are the states that were stable in r²SCAN or might become so, and the hybrid hasn't tested any other charge. The valence-band top is the perfect cell's highest level, moved by r²SCAN's step from its k-point to the true top, and the gap of 1.8 eV is HSE06's by our DFT code. These values leave out spin–orbit coupling, which narrows the ground state's gap by 0.26 eV.", "As the Fermi level rises through the gap, the defect's charge goes from 0 to −2. (0/−2) lies 0.57 eV above the valence-band top and 1.19 eV below the conduction-band bottom. It takes more than one electron at once, but there the charge −1 lies 0.04 eV higher, so near that a negative U isn't shown. No positive state was found to be stable in the gap.", "Counting from the valence-band top, the study from r²SCAN+rVV10's energies, in the same gap, has (0/−1) unsettled at 0.17 eV; (−1/−2) at 0.70 eV. That study's energy at a charge of −1 isn't plain r²SCAN's, whose self-interaction tends to spread a carrier. The trapped hole's energy is taken from its orbital, as calculated in the same structure without that carrier.", "At a charge of −2, its 4 nearest Te (at first 2.79 Å away) move about 0.3 Å inwards. At a charge of 0, one Te atom nearby moves 1.0 Å towards the site, and then has 1 Te at 2.85 Å and 2 Cd at 2.87 Å, while one other Te atom moves 0.7 Å towards the site.", "With self-interaction taken out, the study in r²SCAN traps a hole 0.70 eV from the valence-band top, at a charge of −1. Methods can differ by half an eV or more on such a carrier, even on one structure.", "At a charge of 0 or above, the vacancy's holes can bond the anions around it in many ways. So further starting structures brought those anions together, or moved one towards the empty site. The most promising new structures, if any, were also relaxed in r²SCAN+rVV10, and count where it finds them clearly lower. A still lower one isn't ruled out. At a charge of +2, r²SCAN+rVV10's own state would be stable. It is left out, since this method can't put a further hole's energy on the same footing as the trapped first one's, so the defect may well turn positive.", "The study in r²SCAN has these doubts, which the hybrid hasn't tested. With the Fermi level at the valence-band top, Cd on Mg's site and a distant vacancy of Cd together cost 0.5 eV less, so there this vacancy may turn into such a pair.", "The remaining notes are on the crystal's structure and ground state.", "The ground state's band edges weren't searched for again with spin–orbit coupling, so its gap with that may be too wide."]}, "run_times": {"this_property": ["Our DFT code, r²SCAN single point, 2 runs (16 atoms): 9 s (16 k-points) and 15 s (4×4×4 k-mesh) on 4 vCPUs (AMD EPYC).", "Our DFT code, r²SCAN single point with band energies, 3 runs (16 atoms): from 10 s (16 k-points, bands at 2 k-points) to 31 s (16 k-points, bands at 22 k-points) on 4 vCPUs, summing to 62 s.", "Our DFT code, HSE06 single point (16 atoms, 3×3×3 k-mesh): 90 s on 16 vCPUs (AMD EPYC).", "Our DFT code, r²SCAN DFPT Γ-point phonons, permittivity and Born charges with their ground state (16 atoms, 4×4×4 k-mesh, further k-points of its own for the field's response): 2.1 min on 16 vCPUs (AMD EPYC).", "pydefect, finite-size charge corrections, 32 runs: 2 to 6 s each on 4 vCPUs (AMD EPYC), summing to 85 s.", "Its runs, timed or not, include those on the perfect crystal, and the semilocal search for the defect's structures."]}}